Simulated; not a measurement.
{"formula": "TeO2", "space_group": "Pbca", "property": "Seebeck coefficient against doping and temperature", "of": {"carriers": "electrons"}, "method": {"name": "Boltzmann equation at a constant relaxation time, on HSE06's bands with spin–orbit coupling, as our own script fitted them to its levels and r²SCAN's", "program": "The DFT code and BoltzTraP2 26.3.1", "known_error": "In our only tests with gaps over 1 eV in r²SCAN, on three oxides and TiCoSb, whose gaps reach 2.2 eV, it fell short of all 14 measured coefficients, typically by a third. Our checks add no k-points between the lines that a note describes, so a value can occasionally be off by several times what they show, above all where many bands cross near an edge, as in a supercell."}, "notes": ["Each mass is that of one parabolic band with as many electrons and the same conductivity or Seebeck coefficient.", "The values without an axis are for grains of all orientations side by side.", "While one sign of carrier conducts, the coefficient depends on how the relaxation time changes with energy, and not on its length. The second set of values has scattering in proportion to the density of states, which in doped crystals missed measurements by more, nearly always falling short, and sometimes had the wrong sign.", "The highest power factor is sought among the dopings of 10¹⁷ to 10²¹ per cm³ that give the coefficient the carriers' own sign, and leave the Fermi level within 0.5 eV of the gap.", "Doping only moves the Fermi level in the static crystal's bands, which is crude at 10²¹ per cm³. Phonon drag and polarons are left out, and whether the crystal can be so doped or so heated isn't calculated.", "The remaining notes are on the crystal's structure and ground state.", "A real form can lie above another if it is made at high pressure or temperature. DFT can also misrank two forms, as r²SCAN puts rutile above anatase, and hcp Co above bcc.", "The gap in r²SCAN+rVV10 is typically 20 to 30% too narrow, by our tests."], "caution": "Some of these results are doubtful; see the notes after them.", "structure": {"cell": {"a": 5.359, "b": 5.61, "c": 12.159}, "sites": [["Te", "8c", 0.0205, 0.123, 0.1177], ["O", "8c", 0.139, 0.1697, 0.9715], ["O", "8c", 0.2137, 0.0808, 0.6666]], "relaxed_in": "r²SCAN+rVV10", "starting_structure": "a measured one from the Crystallography Open Database"}, "values": {"net_doping_per_cm3": [1e+18, 1e+19, 1e+20, 1e+21], "seebeck_coefficient_microvolt_per_K": {"300 K": [-421, -228, -76, null], "600 K": [-509, -313, -134, null], "900 K": [-560, -363, -176, null]}, "seebeck_coefficient_with_scattering_by_density_of_states_microvolt_per_K": {"300 K": [-378, -188, -51, null], "600 K": [-463, -268, -96, null], "900 K": [-511, -314, -129, null]}, "seebeck_coefficient_by_axis_microvolt_per_K": {"a": {"300 K": [-427, -235, -81, null], "600 K": [-518, -321, -141, null], "900 K": [-571, -373, -186, null]}, "b": {"300 K": [-419, -227, -75, null], "600 K": [-507, -311, -133, null], "900 K": [-560, -363, -177, null]}, "c": {"300 K": [-420, -227, -75, null], "600 K": [-506, -309, -129, null], "900 K": [-551, -354, -164, null]}}, "conductivity_over_relaxation_time_1e18_per_ohm_m_s": {"300 K": [0.055, 0.55, 5.3, null], "600 K": [0.053, 0.53, 5.1, null], "900 K": [0.051, 0.51, 4.9, null]}, "conductivity_over_relaxation_time_by_axis_1e18_per_ohm_m_s": {"a": {"300 K": [0.028, 0.29, 3.0, null], "600 K": [0.029, 0.29, 3.0, null], "900 K": [0.029, 0.29, 2.9, null]}, "b": {"300 K": [0.092, 0.91, 8.6, null], "600 K": [0.088, 0.87, 8.4, null], "900 K": [0.083, 0.83, 8.0, null]}, "c": {"300 K": [0.044, 0.44, 4.2, null], "600 K": [0.043, 0.42, 4.0, null], "900 K": [0.04, 0.39, 3.7, null]}}, "fermi_level_above_the_conduction_band_bottom_eV": {"300 K": [-0.06, 0.01, 0.13, null], "600 K": [-0.18, -0.05, 0.11, null], "900 K": [-0.31, -0.13, 0.08, null]}, "conductivity_mass_in_electron_masses": {"300 K": [0.51, 0.52, 0.54, null], "600 K": [0.53, 0.53, 0.55, null], "900 K": [0.56, 0.56, 0.58, null]}, "seebeck_mass_in_electron_masses": {"300 K": [0.57, 0.57, 0.57, null], "600 K": [0.56, 0.56, 0.56, null], "900 K": [0.56, 0.56, 0.56, null]}, "highest_power_factor_over_relaxation_time_1e10_W_per_m_K2_s": {"300 K": 3.5, "600 K": 9.2, "900 K": 15}, "doping_at_that_power_factor_per_cm3": {"300 K": 3e+19, "600 K": 9e+19, "900 K": 1e+20}, "seebeck_coefficient_at_that_power_factor_microvolt_per_K": {"300 K": -137, "600 K": -141, "900 K": -150}, "gap_of_these_bands_eV": 3.21}, "ground_state": {"method": "r²SCAN+rVV10", "program": "dft", "energy_above_hull_meV_per_atom": 7, "magnetic_order": "none"}, "notes_on_the_results": {"notes": ["The bands are r²SCAN's, corrected by a fit to HSE06's own levels at 36 k-points. Near the edges the fit misses a point that is left out of it by about 3 meV, on average.", "The bands have a gap of 3.21 eV, against a gap of 2.51 eV in r²SCAN with spin–orbit coupling.", "The sums count the calculated bands' states within 1.2 eV of the band edges, with BoltzTraP2's limit on the Fermi function's argument (fd._FD_XMAX) set to 60. For the second set, our script finds the mean squared velocity at each energy in bins of 0.005 meV, on up to eight randomly shifted k-meshes.", "BoltzTraP2 interpolated the bands from 633 k-points that symmetry leaves distinct, and misses further points near the edges by about 1 meV. The crystal's lattice planes lie up to 12.2 Å apart, so each k-point near a band edge was put on a line of 16 across the zone, at right angles to those planes. As a check, the sums were repeated with lines of half as many, and with a Fourier series that is smoother from one line to the next, each time with other random shifts. That changes the given tables of Seebeck coefficients and conductivities by 1% or less, with a coefficient's size taken as at least 86 μV/K and at most 500.", "A null Seebeck coefficient at one doping is where the Fermi level would lie over 0.5 eV beyond the gap, which wasn't calculated.", "The remaining notes are on the crystal's structure and ground state.", "The crystal lies 7 meV per atom above another structure of this formula, a measured one (COD 1530871) in space group P4_32_12, whose strongest bonds, judged by their lengths, form a three-dimensional network."]}, "run_times": {"this_property": ["r²SCAN single point, 2 runs (24 atoms): 9 s (24 k-points) and 24 s (100 k-points) on 4 vCPUs (AMD EPYC).", "r²SCAN single point with band energies (24 atoms, 24 k-points, bands at 70 k-points): 13 s on 16 vCPUs (AMD EPYC).", "r²SCAN single point with band energies (24 atoms, 24 k-points, bands at 12 k-points): 12 s on 4 vCPUs (AMD EPYC).", "r²SCAN+SOC single point with band energies, 13 runs (24 atoms, 24 k-points): from 18 s (bands at 5 k-points) to 3.0 min (bands at 70 k-points) on 16 vCPUs, summing to 19 min.", "Gaussian-process model of a hybrid's correction to the bands, 3 runs: 1 s each on 4 vCPUs (AMD EPYC), summing to 3 s.", "HSE06+SOC single point with band energies, 5 runs (24 atoms, 12 k-points, bands at 6 k-points, light settings): 76 s to 1.8 min each on 32 vCPUs (AMD EPYC), summing to 8.0 min.", "BoltzTraP2, band interpolation and Boltzmann transport, 3 runs (24 atoms, 10 bands): from 15 s (336 irreducible k-points) to 17 s (633 irreducible k-points) on 4 vCPUs (AMD EPYC), summing to 48 s.", "Together these used 9.6 vCPU-hours."]}}